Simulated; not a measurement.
{"formula": "CaSi2", "space_group": "P6_3mc", "property": "plasma frequency and Fermi velocity", "method": {"name": "r²SCAN", "program": "The DFT code and BoltzTraP2 26.3.1", "known_error": "In our tests on 28 metals, its plasma frequencies missed the measured ones by 13% in the median and were mostly too high, most of all in the magnets Fe and FeSn, at 1.7 and 2.6 times the measured."}, "notes": ["BoltzTraP2 interpolated the bands from 132 irreducible k-points. The sums over the Fermi surface are at 300 K, without spin–orbit coupling. The plasma frequency is Drude's, unscreened. All electrons are taken to have one mean free path λ, which isn't calculated. Correlations that make electrons heavier are left out."], "values": {"plasma_frequency_eV": 2.27, "rms_fermi_velocity_1e5_m_per_s": 6.04, "resistivity_times_mean_free_path_1e-16_ohm_m2": 60.7, "lowest_plasma_frequency_eV": 2.19, "highest_plasma_frequency_eV": 2.31, "resistivity_times_mean_free_path_along_best_axis_1e-16_ohm_m2": 55.7, "resistivity_times_mean_free_path_along_worst_axis_1e-16_ohm_m2": 74.2}, "structure": {"cell": {"a": 3.861, "c": 10.206}, "sites": [["Ca", "2b", "1/3", "2/3", 0], ["Si", "2a", 0, 0, 0.215], ["Si", "2b", "1/3", "2/3", 0.3037]], "relaxed_in": "r²SCAN", "starting_structure": "a calculated one from the Alexandria database"}, "ground_state": {"method": "r²SCAN", "program": "dft", "energy_above_hull_meV_per_atom": 0, "magnetic_order": "none"}, "notes_on_the_results": {"notes": ["The plasma frequency is 2.31 eV in the ab plane and 2.19 along c, with a root mean square of 2.27. On their own k-mesh, these sums have 0.12 states per eV and atom at the Fermi level.", "The resistivity times λ is 55.7 × 10⁻¹⁶ Ω m² in the ab plane and 74.2 along c, with a harmonic mean of 60.7."]}, "run_times": {"this_property": ["r²SCAN single point with band energies, 2 runs (6 atoms, 400 k-points): 16 s (bands at 57 k-points) and 17 s (bands at 132 k-points) on 4 vCPUs (Intel Xeon).", "r²SCAN single point with band energies (6 atoms, 400 k-points, bands at 320 k-points): 10 s on 16 vCPUs (Intel Xeon).", "BoltzTraP2, band interpolation and Boltzmann transport, 2 runs (6 atoms, 3 bands): 6 s (57 irreducible k-points) and 6 s (132 irreducible k-points) on 4 vCPUs (AMD EPYC).", "Together these used 5.7 vCPU-minutes."]}}